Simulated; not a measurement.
{"title": "Ligand's substitution by a radical, on α-cristobalite SiO₂(101) with 4.9 single silanols per nm²: first SiMe₃(NMe₂) binds at O–H and loses NMe₂ as HNMe₂; and in this step the radical OH replaces the grafted group's Me, which leaves as a radical", "sort": "ligand's substitution by a radical", "process": "Steps of this sort occur in a plasma's half-cycle of atomic layer deposition. These molecules and this surface are one of many combinations that were calculated for comparison, and need not be a working process.", "equation": "O–SiMe₃* + OH → O–SiMe₂(OH)* + Me", "notation": "A star marks what is bound to the surface. The atoms before a grafted atom count the surface's hydrogens that its ligands have taken, and it may be bonded to more. Me is methyl and NMe₂ is dimethylamido.", "surface": "α-cristobalite SiO₂(101) with 4.9 single silanols per nm², carrying the product of O–H* + SiMe₃(NMe₂) → O–SiMe₃* + HNMe₂. Its Si atom is bonded to one O of the face's own", "molecules": ["SiMe₃(NMe₂), (dimethylamino)trimethylsilane (DMATMS)", "OH, hydroxyl radical"], "series": [{"series": "on α-cristobalite SiO₂(101) with 4.9 single silanols per nm²: first a precursor of Si binds at O–H and loses NMe₂ as HNMe₂; and in this step the radical OH replaces the grafted group's Me, which leaves as a radical", "what_changes": "the rest of the precursor", "here": "SiMe₃(NMe₂)"}, {"series": "on α-cristobalite SiO₂(101) with 4.9 single silanols per nm²: first SiMe₃(NMe₂) binds at O–H and loses NMe₂ as HNMe₂; and in this step the radical R replaces the grafted group's Me, which leaves as a radical", "what_changes": "the radical R", "here": "OH"}], "method": {"slab": "The slab was cut from the bulk crystal, with two sheets of tetrahedra. Its lowest layers are held at the bulk's places, and their cut bonds are capped with H. Its top was annealed with the learned potential PET-MAD-S 1.6, and r²SCAN+rVV10 then chose among several forms. The cell has r²SCAN+rVV10's own lattice constants. For this record DFT relaxed all but the 40 held atoms of the slab's 124 (Si₃₃C₃H₂₄O₆₄), in a periodic cell of 12.86 by 12.86 Å at 99° (1.63 nm²) that is 25 Å high.", "dft": "Plane-wave PAW DFT in our DFT code, with a cutoff of 540 eV (around which the plane waves fade out), the Γ point alone, Gaussian smearing of 0.01 eV and a dipole correction. Each gas is one molecule in a box, at the same cutoff. Structures were converged on r²SCAN+rVV10's own forces, to 0.03 eV/Å unless a doubt says otherwise, by our optimiser, in which a learned potential only chooses the next point. Each energy is then a single point with a search for lower electronic states, magnetic ones included. The values in HSE06-D3(BJ), rev-vdW-DF2, RPBE and ωB97M-V are such single points on r²SCAN+rVV10's structures, and not those methods' own minima or saddles. RPBE has no dispersion term, so can put a state that dispersion binds, as it does a large adsorbed molecule, far too high.", "search": "Paths were searched with the potential PET-MAD (PET-MAD-S 1.6, learned from r²SCAN without spin), with D3(BJ) added. From 3 choices of reacting atoms it relaxed 224 poses with the bonds half made, tried to climb from 35 of them to saddles, and drove the bonds from 20 other starts, and found 8 paths, repeats included. 3 of the lowest paths were then tried in DFT. Each saddle has a negative curvature in DFT, and was followed down on both sides. A lower path, or another reaction altogether, may exist. Any barrier between the gas and the path's start wasn't searched for in DFT.", "clusters": "A value “on a cluster” is the slab's in ωB97M-V, plus the named method's less ωB97M-V's on C3H11O2Si, which is cut from each structure around the reacting atoms, with H on its 1 cut bonds. A gas is its own cluster. Those runs are our DFT code's, all-electron and scalar-relativistic, with the functionals in x2c-TZVPPall with added diffuse functions, and with no counterpoise correction. CCSD(T) is on restricted Hartree–Fock orbitals, with a frozen core and frozen natural orbitals, in x2c-TZVPPall, and MP2 adds the step to x2c-QZVPPall with diffuse functions, without extrapolating. Whatever the cluster leaves out, such as most of a molecule's binding by dispersion, stays the hybrid's. As a test of the cut, the change from r²SCAN+rVV10 to ωB97M-V in the reaction energy differs by 0.02 eV between cluster and slab, or 1% of that value.", "zero_point_terms": "They are harmonic, from the vibrations of 16 atoms at and around the reacting bonds, with all the others held. Each is for r²SCAN+rVV10's own states, and needn't suit a method whose value is between others.", "warnings": "The optimiser's points go through the program's interface for dynamics, which can warn of a trajectory's energy whenever the search jumps to an unrelated structure. A real change of electronic state at a given structure shows against its single point, and is then listed as a doubt."}, "known_errors": ["This sort of step hasn't been checked against measurements. Where 17 of our saddles' energies from the gas were set against experiments, mostly for small molecules on silicon and metals, r²SCAN+rVV10 was off by 0.38 eV on average (70% of their mean size), and too low in 16. On the same structures the error was 0.30 eV (55%) in rev-vdW-DF2, 0.28 eV (51%) in RPBE.", "In 97 random steps of this kind, searched with one potential, a second search with twice the tries found a path more than 0.1 eV lower, or one with no barrier, in 16, where barriers averaged 0.9 eV. Three slower ones hadn't ended, and neither search can find a mechanism that wasn't among its routes.", "On our structures, mostly of non-metals, VASP's single points repeated 133 of r²SCAN+rVV10's barriers to 0.008 eV on average (1% of their mean size), and 159 reaction energies to 0.012 eV (1%). A finer k-mesh moved such values by under 0.01 eV on average (under 1%), and by 0.17 eV at most.", "Energies are electronic ones, extrapolated to no smearing, with no zero-point, thermal or entropy terms and no spin–orbit coupling. They hold for this slab and coverage, and the slab's size wasn't varied for this case."], "doubts": ["Some of these results are doubtful; see the notes after them."], "reacting_bonds": {"site_and_mechanism": "at the grafted Si", "bonds_to_form": ["Si112–O125"], "bonds_to_break": ["Si112–C121"]}, "outcome": "Three saddles were found on the path.", "values": [{"quantity": "barrier, with further reactions", "definition": "The energy of saddle 1 less that of intermediate 1. The barrier leaves out saddle 2 and saddle 3, since intermediate 2 already has the bonding of the path's end, but for which of some like atoms is which. It isn't that of the equation as written, since other bonds have changed too (in intermediate 1, H119–O125 formed, and C117–H119 parted).", "eV": null, "withheld_because": ["In the state from which it would count, OH has taken an H from a methyl group, so this rise is mostly that H's return."]}, {"quantity": "saddle's energy from the gas", "definition": "The energy of saddle 1 less that of the reactants apart. It's negative where the saddle lies below the gas's level.", "eV": {"r²SCAN+rVV10": -0.09, "CCSD(T) on a cluster": 0.22, "HSE06-D3(BJ)": 0.14, "rev-vdW-DF2": -0.19, "RPBE": 0.31, "ωB97M-V": 0.12}, "agreement": "The slab's 4 methods with dispersion disagree on the sign, and span 0.33 eV. RPBE, without dispersion, has the opposite sign to r²SCAN+rVV10. CCSD(T) on a cluster has the opposite sign to r²SCAN+rVV10.", "zero_point_term_to_add_eV": {"r²SCAN+rVV10": 0.09}}, {"quantity": "reverse barrier, with further reactions", "definition": "The energy of saddle 1 less that of intermediate 4. It's the largest such rise on the way back from the path's end. It isn't that of the equation as written, since other bonds have changed too (in intermediate 4, Si112–C113 parted).", "eV": {"r²SCAN+rVV10": 1.99, "CCSD(T) on a cluster": 2.22, "HSE06-D3(BJ)": 2.03, "rev-vdW-DF2": 1.84, "RPBE": 2.01, "ωB97M-V": 2.05}, "agreement": "The slab's 4 methods with dispersion span 0.21 eV, or 11% of r²SCAN+rVV10's value.", "zero_point_term_to_add_eV": {"r²SCAN+rVV10": 0.05}}, {"quantity": "adsorption energy", "definition": "The energy of the path's start less that of the reactants apart. It's negative where the gas binds, before it reacts. Only places near the reacting sites were searched.", "eV": {"r²SCAN+rVV10": -0.29, "CCSD(T) on a cluster": -0.22, "HSE06-D3(BJ)": -0.18, "rev-vdW-DF2": -0.23, "RPBE": 0.16, "ωB97M-V": -0.23}, "agreement": "The slab's 4 methods with dispersion agree on the sign, and span 0.11 eV, or 38% of r²SCAN+rVV10's value. RPBE, without dispersion, has the opposite sign to r²SCAN+rVV10.", "zero_point_term_to_add_eV": {"r²SCAN+rVV10": 0.06}}, {"quantity": "reaction energy", "definition": "The energy of the products apart less that of the reactants apart. It's negative where the step releases energy. The surface after was relaxed from this path's end, and may not be in its lowest form.", "eV": {"r²SCAN+rVV10": -1.82, "CCSD(T) on a cluster": -1.75, "HSE06-D3(BJ)": -1.61, "rev-vdW-DF2": -1.76, "RPBE": -1.68, "ωB97M-V": -1.68}, "agreement": "The slab's 4 methods with dispersion agree on the sign, and span 0.21 eV, or 12% of r²SCAN+rVV10's value. RPBE, without dispersion, has the same sign as r²SCAN+rVV10.", "zero_point_term_to_add_eV": {"r²SCAN+rVV10": -0.02}}, {"quantity": "reaction energy to the lowest product found", "definition": "The same equation's energy, to the lowest product of a separate search over sites and conformers, which a learned potential proposed and DFT relaxed. No path to that product was calculated. This case's series take this value. Its route or site, before it relaxed: at the grafted Si. In it Si112 is bonded to O98, O125, C117 and C121; O125 is bonded to H126 and Si112.", "eV": {"r²SCAN+rVV10": -2.17, "HSE06-D3(BJ)": -1.96, "rev-vdW-DF2": -2.09, "RPBE": -1.94, "ωB97M-V": -2.01}, "agreement": "The slab's 4 methods with dispersion agree on the sign, and span 0.21 eV, or 10% of r²SCAN+rVV10's value. RPBE, without dispersion, has the same sign as r²SCAN+rVV10."}, {"quantity": "reaction energy before anything leaves", "definition": "The energy of the path's end less that of the reactants apart.", "eV": {"r²SCAN+rVV10": -2.06, "CCSD(T) on a cluster": -2.0, "HSE06-D3(BJ)": -1.88, "rev-vdW-DF2": -2.01, "RPBE": -1.68, "ωB97M-V": -1.92}, "agreement": "The slab's 4 methods with dispersion agree on the sign, and span 0.18 eV, or 9% of r²SCAN+rVV10's value. RPBE, without dispersion, has the same sign as r²SCAN+rVV10.", "zero_point_term_to_add_eV": {"r²SCAN+rVV10": 0.03}}, {"quantity": "desorption energy of what leaves", "definition": "The energy of the products apart less that of the path's end. It includes the surface's relaxation afterwards, and no barrier to it was searched for.", "eV": {"r²SCAN+rVV10": 0.25, "CCSD(T) on a cluster": 0.24, "HSE06-D3(BJ)": 0.27, "rev-vdW-DF2": 0.25, "RPBE": 0.0, "ωB97M-V": 0.24}, "agreement": "The slab's 4 methods with dispersion agree on the sign, and span 0.03 eV, or 12% of r²SCAN+rVV10's value.", "zero_point_term_to_add_eV": {"r²SCAN+rVV10": -0.06}}], "rate_constants": {"about": "log₁₀ of rates in s⁻¹ over one saddle at one site, by harmonic transition-state theory. Each takes its method's energies, and r²SCAN+rVV10's quantum vibrations of the atoms that the zero-point terms cover, with those under 50 cm⁻¹ raised to that. The spread is that of the methods with dispersion. It isn't the whole error, since tunnelling, other paths, anharmonic motion and the other atoms' entropy are left out. None is given where a barrier is too low for the theory, or from a molecule that the method binds by under 3kT. They haven't been checked against measurements, and aren't rates of growth or etching.", "tables": [{"of": "From the gas over saddle 1. It's for a free site and an ideal gas at 1 Torr, and holds while adsorbed molecules mostly desorb again. None is given where they would mostly fill the site.", "rates": [{"celsius": 300, "log10_per_second": {"r²SCAN+rVV10": null, "CCSD(T) on a cluster": null, "HSE06-D3(BJ)": null, "rev-vdW-DF2": null, "RPBE": -0.6, "ωB97M-V": 1.0}}, {"celsius": 400, "log10_per_second": {"r²SCAN+rVV10": 2.8, "CCSD(T) on a cluster": 0.5, "HSE06-D3(BJ)": 1.1, "rev-vdW-DF2": 3.6, "RPBE": -0.1, "ωB97M-V": 1.3}, "spread_in_decades": 3.1}]}]}, "notes": ["Where two minima follow each other on the path, the saddle between them wasn't located. They can differ in conformation or in bonding."], "states": {"about": "All of these are r²SCAN+rVV10's, unless a key names another method. An atom's number is its place in the cell, and a bonded neighbour is any atom within about 1.3 times the sum of the covalent radii, which at a saddle can be a mere contact. Energies count from the surface before the step, with any arriving gas far away. An imaginary wavenumber is from DFT's curvature along a direction that the optimiser's model gave, so its size is a lower limit. Stiff vibrations are the harmonic ones above 1300 cm⁻¹, of the atoms around the reacting bonds alone. Atoms' moments are Hirshfeld's. A slab's gap and edges are those of the whole thin slab at its k-points, surface states and underside included, so they aren't the material's own. Where a molecule has no bound empty level, its LUMO is a state of its box. The dipole is the whole cell's, and is positive where its positive end is on top.", "in_order": [{"state": "the surface before the step", "is": "a minimum", "lengths_Å": {"Si112–C121": 1.86}, "bonded_neighbours_Å": {"Si112": "O98 1.67, C121 1.86, C117 1.86, C113 1.86", "C121": "H124 1.09, H122 1.09, H123 1.09, Si112 1.86"}, "bader_charges_e": {"Si112": 3.05, "C121": -0.76}, "gap_eV": {"r²SCAN+rVV10": 5.97, "HSE06-D3(BJ)": 6.82}, "band_edges_from_the_vacuum_eV": {"r²SCAN+rVV10": {"highest_filled": -7.32, "lowest_empty": -1.35}, "HSE06-D3(BJ)": {"highest_filled": -7.99, "lowest_empty": -1.17}}, "dipole_e_Å": 0.13}, {"state": "the arriving gas", "is": "a molecule of HO", "stiff_vibrations_per_cm": [3717], "bonded_neighbours_Å": {"O125": "H126 0.97"}, "bader_charges_e": {"O125": -0.56}, "moments_muB": {"molecule": 1.0, "O125": 0.96}, "homo_lumo_gap_eV": {"r²SCAN+rVV10": 2.34, "HSE06-D3(BJ)": 4.1}}, {"state": "the path's start", "is": "a minimum", "energy_eV": -0.29, "lengths_Å": {"Si112–O125": 3.8, "Si112–C121": 1.86}, "bonded_neighbours_Å": {"Si112": "O98 1.67, C121 1.86, C117 1.86, C113 1.86", "C121": "H122 1.09, H123 1.09, H124 1.09, Si112 1.86", "O125": "H126 0.98"}, "bader_charges_e": {"Si112": 3.05, "C121": -0.77, "O125": -0.62, "sum over the atoms from the gas": -0.04}, "moments_muB": {"cell": 1.0, "O125": 0.92}, "gap_eV": {"r²SCAN+rVV10": 2.18, "HSE06-D3(BJ)": 3.6}, "dipole_e_Å": 0.06}, {"state": "intermediate 1", "is": "a minimum", "energy_eV": -1.27, "lengths_Å": {"Si112–O125": 4.14, "Si112–C121": 1.86}, "bonded_neighbours_Å": {"Si112": "O98 1.66, C117 1.85, C121 1.86, C113 1.86", "C121": "H122 1.09, H123 1.09, H124 1.09, Si112 1.86", "O125": "H126 0.97, H119 0.97"}, "bader_charges_e": {"Si112": 3.06, "C121": -0.77, "O125": -1.17}, "moments_muB": {"cell": 1.0, "C117": 0.7}, "gap_eV": {"r²SCAN+rVV10": 2.92, "HSE06-D3(BJ)": 3.69}, "dipole_e_Å": 0.12, "other_bonds_since_the_reactants": "H119–O125 formed, and C117–H119 parted"}, {"state": "saddle 1", "is": "a saddle", "energy_eV": -0.09, "lengths_Å": {"Si112–O125": 2.3, "Si112–C121": 1.86}, "angles_deg": {"C121–Si112–O125": 81}, "imaginary_wavenumber_per_cm": 219, "bonded_neighbours_Å": {"Si112": "O98 1.66, C121 1.86, C113 1.89, C117 1.94", "C121": "H122 1.09, H124 1.09, H123 1.09, Si112 1.86", "O125": "H126 0.97"}, "bader_charges_e": {"Si112": 3.03, "C121": -0.74, "O125": -0.79}, "moments_muB": {"cell": 1.0, "O125": 0.71, "C117": 0.15}, "gap_eV": {"r²SCAN+rVV10": 1.97, "HSE06-D3(BJ)": 3.08}, "dipole_e_Å": 0.09}, {"state": "intermediate 2", "is": "a minimum", "energy_eV": -2.01, "lengths_Å": {"Si112–O125": 1.64, "Si112–C121": 1.85}, "other_bonds_since_the_reactants": "Si112–C117 parted"}, {"state": "intermediate 3", "is": "a minimum", "energy_eV": -2.02, "lengths_Å": {"Si112–O125": 1.64, "Si112–C121": 1.85}, "bonded_neighbours_Å": {"Si112": "O125 1.64, O98 1.66, C121 1.85, C113 1.86", "C121": "H124 1.09, H123 1.09, H122 1.09, Si112 1.85", "O125": "H126 0.97, Si112 1.64"}, "bader_charges_e": {"Si112": 3.15, "C121": -0.77, "O125": -1.45}, "moments_muB": {"cell": 1.0, "C117": 0.77}, "gap_eV": {"r²SCAN+rVV10": 3.54, "HSE06-D3(BJ)": 4.26}, "dipole_e_Å": 0.1, "other_bonds_since_the_reactants": "Si112–C117 parted"}, {"state": "saddle 2", "is": "a saddle", "energy_eV": -0.74, "lengths_Å": {"Si112–O125": 1.67, "Si112–C121": 1.89}, "angles_deg": {"C121–Si112–O125": 93}, "imaginary_wavenumber_per_cm": 300, "bonded_neighbours_Å": {"Si112": "O125 1.67, O98 1.68, C121 1.89, C113 2.08, C117 2.10", "C121": "H124 1.09, H123 1.09, H122 1.09, Si112 1.89", "O125": "H126 0.96, Si112 1.67"}, "bader_charges_e": {"Si112": 3.0, "C121": -0.66, "O125": -1.4}, "moments_muB": {"cell": 1.0, "C117": 0.33, "C113": 0.33}, "gap_eV": {"r²SCAN+rVV10": 1.64, "HSE06-D3(BJ)": 2.44}, "dipole_e_Å": 0.15}, {"state": "intermediate 4", "is": "a minimum", "energy_eV": -2.08, "lengths_Å": {"Si112–O125": 1.64, "Si112–C121": 1.85}, "bonded_neighbours_Å": {"Si112": "O125 1.64, O98 1.66, C121 1.85, C117 1.85", "C121": "H123 1.09, H124 1.09, H122 1.09, Si112 1.85", "O125": "H126 0.96, Si112 1.64"}, "bader_charges_e": {"Si112": 3.15, "C121": -0.77, "O125": -1.45}, "moments_muB": {"cell": -1.0, "C113": -0.74}, "gap_eV": {"r²SCAN+rVV10": 3.48, "HSE06-D3(BJ)": 4.19}, "dipole_e_Å": 0.14, "other_bonds_since_the_reactants": "Si112–C113 parted"}, {"state": "saddle 3", "is": "a saddle", "energy_eV": -0.75, "lengths_Å": {"Si112–O125": 1.68, "Si112–C121": 2.08}, "angles_deg": {"C121–Si112–O125": 85}, "imaginary_wavenumber_per_cm": 298, "bonded_neighbours_Å": {"Si112": "O98 1.68, O125 1.68, C117 1.91, C121 2.08, C113 2.09", "C121": "H124 1.08, H123 1.09, H122 1.09, Si112 2.08", "O125": "H126 0.96, Si112 1.68"}, "bader_charges_e": {"Si112": 3.0, "C121": -0.42, "O125": -1.41}, "moments_muB": {"cell": 1.0, "C121": 0.33, "C113": 0.33}, "gap_eV": {"r²SCAN+rVV10": 1.67, "HSE06-D3(BJ)": 2.48}, "dipole_e_Å": 0.19}, {"state": "the path's end", "is": "a minimum", "energy_eV": -2.06, "lengths_Å": {"Si112–O125": 1.64, "Si112–C121": 5.73}, "bonded_neighbours_Å": {"Si112": "O125 1.64, O98 1.67, C113 1.85, C117 1.85", "C121": "H123 1.08, H122 1.08, H124 1.08", "O125": "H126 0.96, Si112 1.64"}, "bader_charges_e": {"Si112": 3.15, "C121": -0.13, "O125": -1.45}, "moments_muB": {"cell": -1.0, "C121": -0.75}, "gap_eV": {"r²SCAN+rVV10": 3.51, "HSE06-D3(BJ)": 4.2}, "dipole_e_Å": 0.15}, {"state": "the surface after the step", "is": "a minimum", "lengths_Å": {"Si112–O125": 1.64}, "bonded_neighbours_Å": {"Si112": "O125 1.64, O98 1.67, C113 1.84, C117 1.85", "O125": "H126 0.96, Si112 1.64"}, "bader_charges_e": {"Si112": 3.15, "O125": -1.45}, "gap_eV": {"r²SCAN+rVV10": 5.99, "HSE06-D3(BJ)": 6.87}, "band_edges_from_the_vacuum_eV": {"r²SCAN+rVV10": {"highest_filled": -7.44, "lowest_empty": -1.45}, "HSE06-D3(BJ)": {"highest_filled": -8.13, "lowest_empty": -1.26}}, "dipole_e_Å": 0.04}, {"state": "the leaving gas", "is": "a molecule of CH₃", "stiff_vibrations_per_cm": [1401, 1402, 3116, 3295, 3296], "bonded_neighbours_Å": {"C121": "H122 1.08, H124 1.08, H123 1.08"}, "bader_charges_e": {"C121": -0.1}, "moments_muB": {"molecule": 1.0, "C121": 0.82}, "homo_lumo_gap_eV": {"r²SCAN+rVV10": 3.84, "HSE06-D3(BJ)": 4.4}}]}, "structures": {"about": "Positions in Å of the reacting groups and the atoms that hold them, with the vacuum along +z. The slab is periodic in its plane, so two bonded atoms may be printed a cell apart. The minima and saddles are r²SCAN+rVV10's.", "the path's start": "O98 1.27 11.29 13.83; Si112 1.12 10.97 15.46; C113 2.13 12.25 16.35; C117 -0.68 11.14 15.89; C121 1.77 9.26 15.78; H122 1.17 8.51 15.26; H123 1.73 9.02 16.85; H124 2.80 9.16 15.45; O125 -1.24 8.10 14.65; H126 -2.20 8.25 14.69", "saddle 1": "O98 1.17 11.23 13.83; Si112 0.95 10.74 15.41; C113 1.55 12.26 16.34; C117 -0.89 10.78 16.00; C121 2.11 9.38 15.94; H122 2.22 8.60 15.19; H123 1.73 8.89 16.85; H124 3.09 9.79 16.18; O125 -0.20 8.94 14.56; H126 -1.00 9.15 14.04", "saddle 2": "O98 1.21 11.24 13.85; Si112 0.79 10.59 15.34; C113 1.71 11.85 16.72; C117 -0.72 12.01 15.73; C121 2.12 9.30 15.73; H122 2.04 8.51 14.99; H123 1.95 8.86 16.72; H124 3.13 9.71 15.71; O125 -0.40 9.43 15.18; H126 -1.30 9.71 14.99", "saddle 3": "O98 1.18 11.23 13.86; Si112 0.60 10.67 15.32; C113 1.83 11.53 16.77; C117 -0.73 11.97 15.79; C121 2.02 9.20 15.64; H122 1.60 8.46 14.96; H123 2.01 8.86 16.67; H124 3.00 9.56 15.33; O125 -0.47 9.39 15.08; H126 -1.38 9.66 14.97", "the path's end": "O98 1.16 11.24 13.81; Si112 0.63 10.59 15.25; C113 2.08 9.82 16.10; C117 -0.15 11.99 16.19; C121 2.09 5.06 15.59; H122 1.74 5.70 16.40; H123 2.24 4.01 15.76; H124 2.45 5.52 14.68; O125 -0.43 9.38 14.95; H126 -1.27 9.57 14.53"}, "notes_on_the_results": {"doubts": ["By intermediate 1, H119–O125 formed, and C117–H119 parted too. The equation doesn't show that, and the energies include it.", "By intermediate 2, Si112–C117 parted too. The equation doesn't show that, and the energies include it.", "By intermediate 4, Si112–C113 parted too. The equation doesn't show that, and the energies include it.", "One of the potential's lowest adsorbed complexes reacted as DFT relaxed it, by this step or another, so there may be a way with no barrier, or a deeper well before the saddle.", "The barrier counts from intermediate 1, in which a bond has already changed, and which lies 0.98 eV below the whole adsorbed gas."]}, "run_times": ["search for the lowest product with the learned potential PET-MAD and D3(BJ), 2 runs (126 to 134 atoms): 470 to 604 s each on 16 vCPUs (AMD EPYC).", "first guesses at the step's saddles with the learned potential PET-MAD and D3(BJ) (134 atoms): 273 s on 16 vCPUs (Intel Xeon).", "relaxations with a learned potential, and not DFT (124 atoms): 37 s on one shared H100.", "checks of the proposed structures with the learned potential PET-MAD and D3(BJ) (134 atoms): 56 s on 8 vCPUs (AMD EPYC).", "r²SCAN+rVV10 relaxation in our DFT code, with the learned potential PET-MAD choosing the steps, 18 runs (112 to 126 atoms): 32 to 410 s each on 16 vCPUs (AMD EPYC, Intel Xeon).", "r²SCAN+rVV10 single point in our DFT code, with a search for lower electronic states, 31 runs (112 to 126 atoms): 43 to 291 s each on 16 vCPUs (AMD EPYC, AMD EPYC 9R45, Intel Xeon).", "r²SCAN+rVV10 relaxation of a molecule in our DFT code, with the learned potential PET-MAD choosing the steps, 4 runs (2 to 22 atoms): 30 to 66 s each on 8 vCPUs (AMD EPYC, Intel Xeon).", "r²SCAN+rVV10 single point of a molecule in our DFT code, with a search for lower electronic states, 4 runs (2 to 22 atoms): 20 to 52 s each on 8 vCPUs (AMD EPYC, Intel Xeon).", "search for the step's paths with the learned potential PET-MAD and D3(BJ) (126 atoms): 5,889 s on 16 vCPUs (Intel Xeon).", "r²SCAN+rVV10 search for saddles and their ends in our DFT code, with the learned potential PET-MAD choosing the steps, 4 runs (126 atoms): 2,902 to 16,957 s each on 16 vCPUs (AMD EPYC, Intel Xeon).", "rev-vdW-DF2 single point in our DFT code, with a search for lower electronic states, 5 runs (122 to 126 atoms): 39 to 123 s each on 16 vCPUs (AMD EPYC, Intel Xeon).", "RPBE single point in our DFT code, with a search for lower electronic states, 5 runs (122 to 126 atoms): 28 to 318 s each on 16 vCPUs (AMD EPYC, Intel Xeon).", "HSE06-D3(BJ) single point in our DFT code, with a search for lower electronic states, 3 runs (122 to 126 atoms): 364 to 932 s each on 16 vCPUs (Intel Xeon).", "ωB97M-V single point in our DFT code, with a search for lower electronic states, 3 runs (122 to 126 atoms): 725 to 2,623 s each on 16 vCPUs (Intel Xeon, Intel Xeon Platinum 8175M).", "rev-vdW-DF2 single point of a molecule in our DFT code, with a search for lower electronic states, 3 runs (2 to 4 atoms): 14 to 47 s each on 8 vCPUs (AMD EPYC, Intel Xeon).", "RPBE single point of a molecule in our DFT code, with a search for lower electronic states, 3 runs (2 to 4 atoms): 9 to 23 s each on 8 vCPUs (AMD EPYC, Intel Xeon).", "HSE06-D3(BJ) single point of a molecule in our DFT code, with a search for lower electronic states, 3 runs (2 to 4 atoms): 11 to 34 s each on 8 vCPUs (AMD EPYC, Intel Xeon).", "ωB97M-V single point of a molecule in our DFT code, with a search for lower electronic states, 3 runs (2 to 4 atoms): 28 to 104 s each on 8 vCPUs (AMD EPYC, Intel Xeon).", "HSE06-D3(BJ) single point in our DFT code, with a search for lower electronic states, 2 runs (124 atoms): 18 to 19 s each on one H200.", "ωB97M-V single point in our DFT code, with a search for lower electronic states, 2 runs (124 atoms): 26 s each on one H200.", "rev-vdW-DF2 single points on 8 structures in our DFT code, with a search for lower electronic states (126 atoms): 842 s on 16 vCPUs (AMD EPYC).", "RPBE single points on 8 structures in our DFT code, with a search for lower electronic states (126 atoms): 531 s on 16 vCPUs (Intel Xeon).", "HSE06-D3(BJ) single points on 8 structures in our DFT code, with a search for lower electronic states (126 atoms): 4,121 s on 16 vCPUs (Intel Xeon).", "ωB97M-V single points on 8 structures in our DFT code, with a search for lower electronic states (126 atoms): 6,962 s on 16 vCPUs (Intel Xeon).", "r²SCAN+rVV10 force constants by finite differences in our DFT code, 15 runs (122 to 126 atoms): 644 to 4,104 s each on 16 vCPUs (AMD EPYC, Intel Xeon, Intel Xeon 6975P-C).", "r²SCAN+rVV10 force constants by finite differences in our DFT code, 3 runs (2 to 4 atoms): 64 to 246 s each on 8 vCPUs (AMD EPYC, Intel Xeon).", "rev-vdW-DF2 single points on 4 structures in our DFT code, with a search for lower electronic states (126 atoms): 591 s on 16 vCPUs (Intel Xeon).", "RPBE single points on 4 structures in our DFT code, with a search for lower electronic states (126 atoms): 557 s on 16 vCPUs (Intel Xeon).", "HSE06-D3(BJ) single points on 4 structures in our DFT code, with a search for lower electronic states (126 atoms): 1,574 s on 16 vCPUs (Intel Xeon).", "ωB97M-V single points on 4 structures in our DFT code, with a search for lower electronic states (126 atoms): 5,129 s on 16 vCPUs (Intel Xeon).", "single points of a molecule or a capped cluster in HSE06-D3(BJ), ωB97M-V, r²SCAN+rVV10, in a triple-zeta basis, in our DFT code, 12 runs (2 to 17 atoms): 5 to 204 s each on 8 vCPUs (AMD EPYC, Intel Xeon).", "CCSD(T) of a molecule or a capped cluster in a triple-zeta basis, with MP2 in a quadruple-zeta one, in our DFT code, 4 runs (2 to 15 atoms): 6 to 137 s each on 8 vCPUs (AMD EPYC, Intel Xeon).", "CCSD(T) of a molecule or a capped cluster in a triple-zeta basis, with MP2 in a quadruple-zeta one, in our DFT code, 8 runs (17 atoms): 95 to 1,360 s each on 16 vCPUs (AMD EPYC, Intel Xeon)."]}